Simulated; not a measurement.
{"formula": "Na8As2Te", "space_group": "Immm", "property": "spin–orbit splittings at the band edges", "method": {"name": "r²SCAN with spin–orbit coupling", "program": "dft", "known_error": "In our tests on 11 semiconductors with no atom heavier than tellurium, r²SCAN's split-off energies were typically 5% under the measured ones (in Carrier and Wei, arXiv:cond-mat/0403409), while its gaps are usually too narrow, and its spin splittings have had only one test against measurement (Sakano et al., arXiv:1205.3005)."}, "notes": ["The bands, and so the gap, were made self-consistent with spin–orbit coupling, with no atom moved.", "The crystal has an inversion, which with time reversal keeps every level twofold, so no band's spins are split.", "Coordinates of k are in the reciprocal axes of the conventional cell.", "The remaining notes are on the crystal's structure and ground state.", "Without spin–orbit coupling, a narrow gap in r²SCAN+rVV10 of a compound of Sb, Te, Hg or Tl can be too wide as well as too narrow."], "values": {"r²SCAN_gap_without_the_coupling_eV": 0.9, "r²SCAN_gap_with_the_coupling_eV": 0.89, "valence_top_at": "zone-boundary point k = (0, 0, 1)", "conduction_bottom_at": "Γ", "valence_spin_splitting_meV": 0, "valence_spin_splitting_coefficient_α_eV_Å": 0, "conduction_spin_splitting_meV": 0, "conduction_spin_splitting_coefficient_α_eV_Å": 0}, "structure": {"cell": {"a": 4.916, "b": 7.331, "c": 14.881}, "sites": [["Na", "4g", 0, 0.2998, 0], ["Na", "4i", 0, 0, 0.1706], ["Na", "8l", 0, 0.2241, 0.3378], ["As", "4j", 0.5, 0, 0.3199], ["Te", "2b", 0, 0.5, 0.5]], "relaxed_in": "r²SCAN+rVV10", "starting_structure": "a calculated one from the Alexandria database"}, "ground_state": {"method": "r²SCAN+rVV10", "program": "dft", "energy_above_hull_meV_per_atom": 19, "magnetic_order": "none"}, "notes_on_the_results": {"notes": ["Without the coupling, neither edge is a threefold level that lies clear of the other bands, so no split-off energy is given."]}, "run_times": {"this_property": ["r²SCAN single point, 2 runs (11 atoms): 13 s (48 k-points) and 14 s (135 k-points) on 4 vCPUs (Intel Xeon).", "r²SCAN single point with band energies (11 atoms, 120 k-points, bands at 97 k-points): 7 s on 16 vCPUs (AMD EPYC).", "r²SCAN single point with band energies (11 atoms, 120 k-points, bands at 8 k-points): 15 s on 4 vCPUs (Intel Xeon).", "r²SCAN+SOC single point with band energies (11 atoms, 72 k-points, with a search for the band edges over many further k-points): 13 s on 16 vCPUs (Intel Xeon).", "Together these used 8.1 vCPU-minutes."]}}